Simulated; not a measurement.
{"formula": "Ba3Sr2Au3", "space_group": "Cm", "property": "plasma frequency and Fermi velocity", "method": {"name": "r²SCAN", "program": "The DFT code and BoltzTraP2 26.3.1", "known_error": "In our tests on 28 metals, its plasma frequencies missed the measured ones by 13% in the median and were mostly too high, most of all in the magnets Fe and FeSn, at 1.7 and 2.6 times the measured."}, "notes": ["BoltzTraP2 interpolated the bands from 1580 irreducible k-points. The sums over the Fermi surface are at 300 K, without spin–orbit coupling. The plasma frequency is Drude's, unscreened. All electrons are taken to have one mean free path λ, which isn't calculated. Correlations that make electrons heavier are left out."], "values": {"plasma_frequency_eV": 1.92, "rms_fermi_velocity_1e5_m_per_s": 2.92, "resistivity_times_mean_free_path_1e-16_ohm_m2": 40.7, "lowest_plasma_frequency_eV": 1.23, "highest_plasma_frequency_eV": 2.67, "resistivity_times_mean_free_path_along_best_axis_1e-16_ohm_m2": 21.9, "resistivity_times_mean_free_path_along_worst_axis_1e-16_ohm_m2": 89.7}, "structure": {"cell": {"a": 14.381, "b": 6.396, "c": 15.766, "beta": 91.53}, "sites": [["Ba", "2a", 0, 0, 0], ["Ba", "2a", 0.0095, 0, 0.2639], ["Ba", "2a", 0.1023, 0, 0.7586], ["Ba", "2a", 0.309, 0, 0.1306], ["Ba", "2a", 0.41, 0, 0.461], ["Ba", "2a", 0.7999, 0, 0.6299], ["Sr", "2a", 0.1245, 0, 0.4949], ["Sr", "2a", 0.3877, 0, 0.8198], ["Sr", "2a", 0.715, 0, 0.9479], ["Sr", "2a", 0.7287, 0, 0.3192], ["Au", "2a", 0.2127, 0, 0.9387], ["Au", "2a", 0.2268, 0, 0.3247], ["Au", "2a", 0.2807, 0, 0.6358], ["Au", "2a", 0.8273, 0, 0.1328], ["Au", "2a", 0.8885, 0, 0.8237], ["Au", "2a", 0.9107, 0, 0.4459]], "relaxed_in": "r²SCAN", "starting_structure": "a calculated one from the Alexandria database"}, "ground_state": {"method": "r²SCAN", "program": "dft", "energy_above_hull_meV_per_atom": 76, "magnetic_order": "none"}, "notes_on_the_results": {"notes": ["The plasma frequency is 2.67 eV along b, 1.57 at 13° from c and 1.23 at 13° from the normal to the bc plane, with a root mean square of 1.92. On their own k-mesh, these sums have 0.75 states per eV and atom at the Fermi level.", "The resistivity times λ is 21.9 × 10⁻¹⁶ Ω m² along b, 59.2 at 16° from c and 89.7 at 16° from the normal to the bc plane, with a harmonic mean of 40.7."]}, "run_times": {"this_property": ["r²SCAN single point with band energies, 10 runs (16 atoms, 72 k-points): from 52 s (bands at 36 k-points) to 6.8 min (bands at 644 k-points) on 16 vCPUs, summing to 36 min.", "BoltzTraP2, band interpolation and Boltzmann transport, 5 runs (16 atoms, 9 bands): from 2 s (36 irreducible k-points) to 10 s (1,580 irreducible k-points) on 4 vCPUs, summing to 20 s.", "Together these used 9.7 vCPU-hours."]}}